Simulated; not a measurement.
{"formula": "BiF5", "space_group": "I4/m", "property": "point defect", "of": {"defect": "Sb on Bi's site"}, "method": {"name": "r²SCAN+rVV10 supercell at one k-point, searched from several starting structures in PBEsol, relaxed in VASP, given its energies by single points in our DFT code, corrected for its size, and set against HSE06's band edges", "program": "VASP 6.6.1 for the supercells' structures, with our DFT code for their energies, our DFT code for the band edges and the permittivity, and pydefect 0.10.1 for the correction", "known_error": "This sort of defect wasn't checked systematically, but donors' levels deeper than 0.1 eV were 0.4 eV from measured ones on average, and anion vacancies' 0.6 eV, and localised holes were up to 0.8 eV too deep; formation energies were 0.5 eV off for Schottky and Frenkel pairs, nearly all in halides, and a like calculation of neutral oxygen vacancies was 0.8 eV off. All those tests but the oxygen vacancies' had VASP's energies for the supercells, and not our DFT code's. The cells weren't relaxed again in our DFT code, which would usually change the energies only slightly. A capture's relaxation and emission peak are more sensitive to that."}, "notes": ["Charges from +2 to −2 were calculated, in a supercell of 60 atoms whose images lie 9.9 Å apart. There, at one mean-value k-point, away from Γ, VASP relaxed 17 defect structures with PBEsol, and then, with r²SCAN+rVV10, the best at each charge that the defect held. A relaxation stops, often at its first step in the second functional, once it is predicted to gain under 4 meV more in the first or 8 meV in the second, and that gain is counted. One that runs out of steps may have up to 50 meV left. The size correction (after Kumagai and Oba) uses a static permittivity of 4.3 to 12.9 by axis.", "An electron that might trap itself beside it wasn't sought. Only the nearest neighbours are listed, so longer bonds may be left out. In such a compound of Bi, HSE06's gap may be too wide as well as too narrow, and the levels' depths err with it. The edges' error also passes into the formation energies of charged states, and of those with a shallow or localised carrier.", "The remaining notes are on the crystal's structure and ground state.", "The gap of a halide in r²SCAN+rVV10 is typically 25 to 35% too narrow, by our tests."], "caution": "Some of these results are doubtful; see the notes after them.", "values": {"host_band_gap_eV": 4.11, "stable_charges": [1, 0], "transition_levels": [{"charges": "+1/0", "above_valence_band_eV": 1.43, "below_conduction_band_eV": 2.68, "kind": "hole localised at the defect"}], "formation_energy_with_fermi_level_at_valence_band_top_eV": {"+2": null, "+1": -1.18, "0": 0.25}, "formation_energy_with_fermi_level_in_mid_gap_eV": 0.25, "growth_for_these_energies": {"chemical_potentials_from_elements_at_0_K_eV": {"Sb": -11.9, "Bi": -8.89}, "in_equilibrium_with": ["solid BiF₃ from the Materials Project", "solid BiSbF₈ (structure by analogy)"]}, "unpaired_electrons": {"+1": 1, "0": 0}, "capture_of_a_carrier": {"charge_before": 1, "captures": "electron", "zero_phonon_line_eV": 2.68, "relaxation_energy_eV": 1.73, "mean_phonon_energy_meV": 47, "huang_rhys_factor": 36.6, "classical_barrier_to_nonradiative_capture_eV": 0.13, "emission_peak_if_radiative_eV": 0.95, "emission_width_at_300_K_eV": 0.79}}, "structure": {"cell": {"a": 6.29, "c": 4.26}, "sites": [["Bi", "2a", 0, 0, 0], ["F", "2b", 0, 0, 0.5], ["F", "8h", 0.1019, 0.2955, 0]], "relaxed_in": "r²SCAN+rVV10", "starting_structure": "a measured one from the Crystallography Open Database"}, "ground_state": {"method": "r²SCAN+rVV10", "program": "our DFT code", "energy_above_hull_meV_per_atom": 0, "magnetic_order": "none"}, "notes_on_the_results": {"notes": ["Aligned by the mean electrostatic potential, HSE06's valence-band top lies 1.08 eV below r²SCAN+rVV10's, and its conduction-band bottom 0.39 eV above r²SCAN+rVV10's, whose gap is 2.65 eV with the supercell's settings. These values leave out spin–orbit coupling, which widens the ground state's gap by 0.04 eV. Unless it is said below, a deep level stays put while those edges move, so its depth changes by that edge's shift.", "The formation energies and levels are from single points in our DFT code with r²SCAN+rVV10, at the same k-point, on the structures that VASP relaxed: the perfect cell's and the defect's at charges of +2, +1 and 0, and also as the trapped hole distorts it. The elements' energies are our DFT code's too, as the chemical potentials are. The structures, the spins, the orbitals that decide which states count and the relaxation that follows a capture are VASP's. So are r²SCAN's own gap and band edges above, and the energy by which the perfect crystal traps a carrier, which therefore compares only roughly with the energies here.", "At the level (+1/0) the hole is localised on a pair of F that were 2.65 Å apart. Its energy is taken from the orbital that it empties, in the distorted cell with that orbital filled, since r²SCAN would spread it out, and moves with the valence-band top from r²SCAN to HSE06.", "At a charge of 0, it has 6 F at 1.87 to 2.01 Å, where Bi had 6 F at 1.97 to 2.13 Å. At a charge of +1 the defect has the localised hole. It is shared by two F, which close from 2.65 to 2.11 Å and hold 53% and 45% of its orbital.", "At a charge of +2 it or the atoms near it can rearrange, but the best such structure that was found didn't come out stable: it has 6 F at 1.83 to 1.99 Å, where Bi had 6 F at 1.97 to 2.13 Å (of which 2 F are now 2.97 to 3.03 Å away), and lies 1.3 Å off the site, and 3 F atoms have moved 0.8 to 0.9 Å off their sites, and two F have formed a bond of 1.43 Å.", "By these energies the crystal can't form from F₂ at 1000 K and 1 bar (−1.09 eV for F), so the growth that needs the least of that gas is taken, whether or not it is the best.", "At a charge of +1 the defect can capture an electron from the conduction-band bottom, which frees 2.68 eV. The atoms then move, by 3.9 amu^½ Å in mass-weighted distance, and give 1.73 eV to phonons, so the emission peaks at 0.95 eV. Of that relaxation, 0.43 eV is the correction for the cell's size, mostly for the ions' polarisation beyond it. The motion and its forces are only those within the cell. By the forces that set off that motion, the phonons' mean energy is 47 meV, and so the Huang–Rhys factor is 37. That makes the band 0.67 eV wide at half its height in the cold, and 0.79 eV at 300 K. The two states' parabolas cross 0.13 eV up, which is the classical barrier to capture without light. Any error in HSE06's gap passes into these energies. Stiff modes rule the phonons' mean energy, so the Huang–Rhys factor is a lower bound. The electron is taken from its band's edge, though by this method it first traps itself in this crystal, by 0.43 eV, which would lower the zero-phonon line by as much. In our tests in GaN, this method's emission peaks were 0.15 to 0.9 eV too low.", "Where this defect's charge is +2, an atom has left its site, or a carrier lies some way off, so the defect has no clear centre. The size correction's point charge is then put at whichever of several places, among the defect's parts, makes the correction largest. One point charge describes so extended a defect only roughly, so that energy and its levels are less sure.", "By this method a hole also traps itself in the perfect crystal, by 1.24 eV, so no more than the rest of its depth binds it to the defect.", "With the Fermi level near enough to the valence-band top its energy is below zero, so it would form until it had pushed the Fermi level back.", "At one or more charges, the potentials at the distant atoms, on which the correction for the supercell's size is aligned, disagree among themselves. So that correction is unusually uncertain there, and the values that it's likeliest to spoil aren't given.", "With two or more holes, this defect may have a lower structure than the search found, since the atoms around it can then bond or move in more ways than were tried. So the values that this is likeliest to change aren't given, and the others are for the structures that were found.", "The remaining notes are on the crystal's structure and ground state.", "Its volume ends 8% smaller than in the measured structure from which it began. The calculation leaves out thermal and zero-point expansion.", "Learned potentials relaxed some other structures of this formula and put them higher, and DFT didn't calculate them, so one may still be lower."]}, "run_times": {"this_property": ["Our DFT code, r²SCAN single point, 2 runs (6 atoms): 6 s (108 k-points) and 7 s (500 k-points) on 4 vCPUs (AMD EPYC).", "Our DFT code, r²SCAN single point with band energies, 3 runs (6 atoms): from 6 s (108 k-points, bands at 16 k-points) to 7 s (7×7×7 k-mesh, bands at 4 k-points) on 4 vCPUs (AMD EPYC), summing to 20 s.", "Our DFT code, HSE06 single point with band energies (6 atoms, 6×6×6 k-mesh, bands at 1 k-point): 26 s on 16 vCPUs (AMD EPYC).", "Our DFT code, r²SCAN DFPT Γ-point phonons, permittivity and Born charges with their ground state (6 atoms, 108 k-points, further k-points of its own for the field's response): 26 s on 4 vCPUs (AMD EPYC).", "pydefect, finite-size charge corrections, 22 runs: 2 to 5 s each on 4 vCPUs, summing to 69 s.", "Our DFT code, r²SCAN+rVV10 single point, 5 runs (60 atoms, 1 k-point): from 24 s (charged cell) to 43 s on 4 vCPUs (Intel Xeon), summing to 2.9 min.", "Our DFT code, r²SCAN+rVV10 single point with band energies, 2 runs (6 atoms, 7×7×7 k-mesh): 12 s (bands at 4 k-points) and 12 s (bands at 20 k-points) on 4 vCPUs (Intel Xeon).", "Its runs, timed or not, include those on the perfect crystal, and any on an element, but not those behind its hull of competing phases."]}}